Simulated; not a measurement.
{"formula": "NiPdSi2", "space_group": "P2_1/m", "property": "optical response and colour of a metal", "method": {"name": "r²SCAN", "program": "dft", "known_error": "In our tests on 21 metals, its reflectance near 633 nm missed the measured one by 4 percentage points in the median, but by 19 to 28 in copper, TiN and AuAl₂, and in an earlier test by 38 in VN."}, "notes": ["The spectrum is that of independent particles, without local fields or spin–orbit coupling. The free electrons' damping isn't calculated, but taken as 0.1 eV. The transitions between bands are smeared by 0.1 eV, and their lifetimes, which would smooth peaks and dips, are left out.", "A reflectance is a flat surface's at normal incidence, and the colour is that of its mirror reflection in daylight. They and ε are means over polarisations. The film is free-standing and has that mean ε, and the sunlight is AM1.5G. The sphere is far smaller than the wavelength, and a value for a range is a mean over photon energy.", "The lowest plasmon is taken as the first energy at which ε₁ rises through zero with an ε₂ under 2, or under 5 if that zero is sharp. The strongest peak of energy loss can lie far higher. Over 8 eV ε₁ often grazes zero, so the plasmon can be many eV wide, and another zero could have counted. Its energy hasn't been tested against measurement."], "caution": "The crystal's structure or ground state is in some doubt; see the notes after the results.", "structure": {"cell": {"a": 5.359, "b": 3.41, "c": 5.86, "beta": 90.45}, "sites": [["Ni", "2e", 0.0071, 0.25, 0.3098], ["Pd", "2e", 0.5031, 0.25, 0.1958], ["Si", "2e", 0.1587, 0.25, 0.9208], ["Si", "2e", 0.704, 0.25, 0.578]], "relaxed_in": "r²SCAN", "starting_structure": "an ordered model of a disordered alloy, made by putting other elements into a structure from the Materials Project or the Crystallography Open Database and relaxing it with the learned potential PET-OMat"}, "values": {"unscreened_plasma_energy_of_free_electrons_eV": 5.2, "least_unscreened_plasma_energy_over_polarisations_eV": 4.84, "polarisation_of_plasmon_and_onset": "in the direction in which the crystal conducts best", "lowest_plasmon_eV": 19.9, "interband_onset_eV": null, "reflectance_percent": {"450 nm": 49, "550 nm": 48, "633 nm": 48, "650 nm": 48}, "permittivity_at_633_nm": {"ε1": 5.6, "ε2": 18}, "interband_ε2": {"0.5 eV": 26, "0.75 eV": 18, "1 eV": 18, "1.25 eV": 15, "1.5 eV": 15, "2 eV": 18, "3 eV": 15, "5 eV": 11}, "colour_CIELAB": {"L*": 75, "a*": 0, "b*": -1, "C*": 1}, "sunlight_absorbed_by_an_opaque_piece_percent": 46, "daylight_through_a_10_nm_film_percent": 25, "width_of_hyperbolic_range_eV": 0.0, "absorption_of_a_small_sphere_in_water_um2_per_um3": {"400 to 700 nm": 13, "700 to 1350 nm": 7.4}, "mean_interband_ε2_from_800_to_2500_nm": 18}, "ground_state": {"method": "r²SCAN", "program": "dft", "energy_above_hull_meV_per_atom": 38, "magnetic_order": "none"}, "notes_on_the_results": {"notes": ["The free electrons' plasma energy is 5.20 eV (5.4 along b, 5.3 at 4° from a and 4.8 nearly perpendicular to the ab plane). The plasmon is given for light polarised in the direction in which the crystal conducts best. That polarisation's ε₁ first rises through zero at 1.33 eV, but with an ε₂ of 16 that is too damped to count as a plasmon. The lowest zero that is sharp, or has little loss, is the plasmon at 19.90 eV.", "Up to 8 eV, the mean ε₂ of the transitions between bands has a local peak of 18 at 2.4 eV. For light polarised in the direction in which the crystal conducts best, the ε₂ of the transitions between bands is already over 1 at 0.3 eV, the lowest energy that is looked at, so no onset is given. A clear window, in which it stays under 1 just above the plasmon, is looked for only where the plasmon lies under 5 eV.", "At 633 nm, depending on the polarisation, the reflectance runs from 43 to 51%, a contrast of 8 points.", "The absorption of a small sphere of it in water has no strong, clear peak between 0.5 and 5 eV, but rises to 47 μm² per μm³ by 5 eV. The sphere's plasmon needs ε₁ near −3.5 and a small ε₂.", "From 2.76 eV to 3.19 eV, ε₁ is negative for one polarisation and positive for another, and that is the widest of several such stretches. But to count as hyperbolic it has to be larger in size than ε₂ in both, and no such range is 0.05 eV wide. Within that stretch it comes nearest at 2.96 eV, where ε is −0.64 + 16i along b and 2.9 + 15i along a.", "The remaining notes are on the crystal's structure and ground state.", "Another structure of this formula, one from the Materials Project in space group Pmc2_1, lies 9 meV per atom below the crystal."]}, "run_times": {"this_property": ["r²SCAN single point with independent-particle optics (8 atoms, 540 k-points, 54 empty bands): 42 min on 4 vCPUs (AMD EPYC)."]}}